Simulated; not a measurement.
{"series": "Reduction of V(V) with 1 × chloride, at a net charge of q, to V(IV), with a proton for each electron", "what_changes": "the net charge q, by protons", "about": "These values are gathered from the members' own records, and the series may have further members that aren't given here. A pair of members is compared in the methods that have both. The methods disagree on it if two put it in opposite orders, each by more than any stated margin, and it's otherwise too close to tell if one is within that margin. Signs are counted likewise. A percentage is null where the mean size is within the margin. Agreement between methods doesn't show that they're right.", "quantities": [{"quantity": "standard potential against the hydrogen electrode, in V, with 12 outer waters", "methods_and_checks": ["Single points in def2-TZVPD and SMD water, with any CCSD(T) in a local approximation (DLPNO) and near its basis limit, on B3LYP-D4's structures and vibrations of the lowest forms that a learned potential proposed, at 25 °C. Any CCSD(T) has ωB97M-V's outer waters. All methods share their arrangements, which scatter by about 6 kJ/mol a solute, so small differences between members may be chance. Against 76 potentials that were measured, or follow from measured constants, ωB97M-V's values with 12 outer waters were 0.20 V off on average (34% of their mean size), with a mean error of +0.12. The other methods' average misses were: PBE0-D3(BJ) 0.19, r²SCAN-D4 0.31, CCSD(T) 0.08 (on 12). Between like-charged cases that differ only in the ion or the ligand, the 104 changes were off by 35% of their measured mean size, and 96% of the 83 of 0.2 V or more had the right sign. Within one oxidation state, the 46 changes were off by 14% of their measured mean size, and 100% of the 35 of 0.2 V or more had the right sign. The check of ωB97M-V, whose marks were 0.3 V, 50% and 85%, was passed."], "members": [{"member": "q = +1", "note": "[VOCl(OH)(H₂O)₃]⁺ + H⁺ + e⁻ ⇌ [VOCl(H₂O)₄]⁺.", "ωB97M-V": 1.58, "PBE0-D3(BJ)": 1.4, "r²SCAN-D4": 0.77}, {"member": "q = 0", "note": "[VO₂Cl(H₂O)₃] + H⁺ + e⁻ ⇌ [VOCl(OH)(H₂O)₂] + H₂O.", "ωB97M-V": 1.32, "PBE0-D3(BJ)": 1.32, "r²SCAN-D4": 0.68}, {"member": "q = −1", "note": "[VO₂Cl(OH)]⁻ + H₂O + H⁺ + e⁻ ⇌ [VOCl(OH)₂(H₂O)]⁻.", "ωB97M-V": 0.89, "PBE0-D3(BJ)": 0.62, "r²SCAN-D4": 0.14}, {"member": "q = −2", "note": "[VO₃Cl]²⁻ + H₂O + H⁺ + e⁻ ⇌ [VOCl(OH)₃]²⁻.", "ωB97M-V": 0.7, "PBE0-D3(BJ)": 0.47, "r²SCAN-D4": -0.05}], "agreement": {"margin": 0.05, "all methods": {"on_each_member's_sign": {"agree": 3, "disagree": 0, "too_close_to_tell": 1}, "on_each_pair's_order": {"agree": 6, "disagree": 0}}, "PBE0-D3(BJ) against ωB97M-V": {"on_each_member's_sign": {"agree": 4, "disagree": 0}, "on_each_pair's_order": {"agree": 6, "disagree": 0}, "mean_difference": -0.17, "mean_absolute_difference_as_percent_of_the_mean_size": 15.1, "mean_absolute_difference_in_changes_between_members_as_percent_of_their_mean_size": 28.0}, "r²SCAN-D4 against ωB97M-V": {"on_each_member's_sign": {"agree": 3, "disagree": 0, "too_close_to_tell": 1}, "on_each_pair's_order": {"agree": 6, "disagree": 0}, "mean_difference": -0.738, "mean_absolute_difference_as_percent_of_the_mean_size": 65.7, "mean_absolute_difference_in_changes_between_members_as_percent_of_their_mean_size": 16.6}}}, {"quantity": "standard potential against the hydrogen electrode, in V, with no outer waters", "methods_and_checks": ["Single points in def2-TZVPD and SMD water, with any CCSD(T) in a local approximation (DLPNO) and near its basis limit, on B3LYP-D4's structures and vibrations of the lowest forms that a learned potential proposed, at 25 °C. Each species' form was chosen by ωB97M-V, allowing for outer waters, and so needn't be its lowest without them, or in another method. Against 76 potentials that were measured, or follow from measured constants, ωB97M-V's values with no outer waters were 0.47 V off on average (83% of their mean size), with a mean error of +0.43. The other methods' average misses were: PBE0-D3(BJ) 0.36, r²SCAN-D4 0.27, LC-ωPBE-D3(BJ) 0.44, CCSD(T) 0.29 (on 12). Between like-charged cases that differ only in the ion or the ligand, the 104 changes were off by 29% of their measured mean size, and 99% of the 83 of 0.2 V or more had the right sign. Within one oxidation state, the 46 changes were off by 18% of their measured mean size, and 100% of the 35 of 0.2 V or more had the right sign. The check of ωB97M-V, whose marks were 0.3 V, 50% and 85%, was missed."], "members": [{"member": "q = +1", "note": "[VOCl(OH)(H₂O)₃]⁺ + H⁺ + e⁻ ⇌ [VOCl(H₂O)₄]⁺.", "ωB97M-V": 1.65, "PBE0-D3(BJ)": 1.46, "r²SCAN-D4": 0.85, "LC-ωPBE-D3(BJ)": 1.67}, {"member": "q = 0", "note": "[VO₂Cl(H₂O)₃] + H⁺ + e⁻ ⇌ [VOCl(OH)(H₂O)₂] + H₂O.", "ωB97M-V": 1.18, "PBE0-D3(BJ)": 1.09, "r²SCAN-D4": 0.5, "LC-ωPBE-D3(BJ)": 1.21}, {"member": "q = −1", "note": "[VO₂Cl(OH)]⁻ + H₂O + H⁺ + e⁻ ⇌ [VOCl(OH)₂(H₂O)]⁻.", "ωB97M-V": 0.58, "PBE0-D3(BJ)": 0.38, "r²SCAN-D4": -0.09, "LC-ωPBE-D3(BJ)": 0.53}, {"member": "q = −2", "note": "[VO₃Cl]²⁻ + H₂O + H⁺ + e⁻ ⇌ [VOCl(OH)₃]²⁻.", "ωB97M-V": 0.63, "PBE0-D3(BJ)": 0.42, "r²SCAN-D4": -0.05, "LC-ωPBE-D3(BJ)": 0.58}], "agreement": {"margin": 0.05, "all methods": {"on_each_member's_sign": {"agree": 2, "disagree": 1, "too_close_to_tell": 1}, "on_each_pair's_order": {"agree": 5, "disagree": 0, "too_close_to_tell": 1}}, "PBE0-D3(BJ) against ωB97M-V": {"on_each_member's_sign": {"agree": 4, "disagree": 0}, "on_each_pair's_order": {"agree": 5, "disagree": 0, "too_close_to_tell": 1}, "mean_difference": -0.172, "mean_absolute_difference_as_percent_of_the_mean_size": 17.1, "mean_absolute_difference_in_changes_between_members_as_percent_of_their_mean_size": 9.8}, "r²SCAN-D4 against ωB97M-V": {"on_each_member's_sign": {"agree": 2, "disagree": 1, "too_close_to_tell": 1}, "on_each_pair's_order": {"agree": 5, "disagree": 0, "too_close_to_tell": 1}, "mean_difference": -0.708, "mean_absolute_difference_as_percent_of_the_mean_size": 70.0, "mean_absolute_difference_in_changes_between_members_as_percent_of_their_mean_size": 10.4}, "LC-ωPBE-D3(BJ) against ωB97M-V": {"on_each_member's_sign": {"agree": 4, "disagree": 0}, "on_each_pair's_order": {"agree": 5, "disagree": 0, "too_close_to_tell": 1}, "mean_difference": -0.0125, "mean_absolute_difference_as_percent_of_the_mean_size": 3.7, "mean_absolute_difference_in_changes_between_members_as_percent_of_their_mean_size": 8.2}}}]}